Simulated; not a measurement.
{"formula": "CuSO4·5H2O", "space_group": "P-1", "property": "relaxed structure and ground state", "method": {"name": "r²SCAN+D4", "program": "dft", "in_general": "The crystal is relaxed with density functional theory in a plane-wave PAW code, using r²SCAN+D4, with spin. That is r²SCAN, a meta-GGA functional, with the D4 correction for dispersion forces. DFT starts from a learned potential's guess (PET-MAD or PET-OMat) where that lies near the starting structure, and from the starting structure too where the guess goes far. A few collinear magnetic orders are tried wherever a moment survives, and the relaxation keeps the starting symmetry unless such an order lowers it. All this is at 0 K, for perfectly ordered crystals, without zero-point energy, spin–orbit coupling or a Hubbard U. D4 adds an attraction between pairs of atoms, whose strength goes by their elements, their numbers of neighbours and their estimated charges, and a term for triples. For many elements the pairs' strength can change abruptly with the number of neighbours, which put steps of up to 40 meV per atom in the energies of their measured crystals as we scaled the cells. Such steps turned up with Be, Na, Mg, K, Ca, Cr, Mn, Fe, Co, Ni, Rb, Sr, Tc, Ru, Pd, In, Sn, Cs, Ba, Eu, Re, Os, Tl and Pb, though seldom with some of them. Smaller ones, of up to about 7 meV per atom, also turned up with some of the other elements, most often Mo and W."}, "structure": {"cell": {"a": 5.948, "b": 6.007, "c": 10.549, "alpha": 77.34, "beta": 82.43, "gamma": 72.75}, "sites": [["Cu", "1a", 0, 0, 0], ["Cu", "1g", 0, 0.5, 0.5], ["H", "2i", 0.0744, 0.1946, 0.7049], ["H", "2i", 0.1226, 0.3079, 0.0942], ["H", "2i", 0.1589, 0.6383, 0.8828], ["H", "2i", 0.2272, 0.7864, 0.5122], ["H", "2i", 0.2413, 0.6052, 0.6471], ["H", "2i", 0.303, 0.8999, 0.3064], ["H", "2i", 0.3257, 0.1713, 0.6257], ["H", "2i", 0.3364, 0.0957, 0.3726], ["H", "2i", 0.337, 0.1844, 0.8732], ["H", "2i", 0.4255, 0.8969, 0.889], ["S", "2i", 0.3823, 0.5084, 0.2162], ["O", "2i", 0.0163, 0.7326, 0.9251], ["O", "2i", 0.1386, 0.6924, 0.5769], ["O", "2i", 0.1539, 0.207, 0.6179], ["O", "2i", 0.213, 0.7468, 0.1875], ["O", "2i", 0.2897, 0.0363, 0.8965], ["O", "2i", 0.3378, 0.3934, 0.352], ["O", "2i", 0.3672, 0.359, 0.1247], ["O", "2i", 0.3735, 0.9233, 0.3791], ["O", "2i", 0.3734, 0.4621, 0.7998]], "relaxed_in": "r²SCAN+D4", "starting_structure": "a calculated one from the Materials Project", "before_relaxation": {"space_group": "P-1", "cell": {"a": 5.971, "b": 6.057, "c": 10.837, "alpha": 77.61, "beta": 82.36, "gamma": 72.98}, "sites": [["Cu", "1a", 0, 0, 0], ["Cu", "1g", 0, 0.5, 0.5], ["H", "2i", 0.0646, 0.2029, 0.7028], ["H", "2i", 0.1204, 0.3038, 0.0991], ["H", "2i", 0.1644, 0.6391, 0.8808], ["H", "2i", 0.2358, 0.7827, 0.5094], ["H", "2i", 0.2543, 0.6005, 0.6419], ["H", "2i", 0.3062, 0.9056, 0.3048], ["H", "2i", 0.3226, 0.1673, 0.6273], ["H", "2i", 0.3368, 0.1042, 0.3695], ["H", "2i", 0.3431, 0.1832, 0.8766], ["H", "2i", 0.4307, 0.8949, 0.8927], ["S", "2i", 0.3771, 0.5081, 0.215], ["O", "2i", 0.0192, 0.7419, 0.9169], ["O", "2i", 0.1484, 0.6884, 0.5745], ["O", "2i", 0.1497, 0.2063, 0.6179], ["O", "2i", 0.2046, 0.7436, 0.1898], ["O", "2i", 0.2965, 0.0344, 0.9039], ["O", "2i", 0.3361, 0.3913, 0.3482], ["O", "2i", 0.3619, 0.3593, 0.1246], ["O", "2i", 0.3739, 0.93, 0.3772], ["O", "2i", 0.3785, 0.4588, 0.8023]]}}, "values": {"volume_Å3_per_atom": 8.34, "density_g_per_cm3": 2.37, "formation_energy_eV_per_atom": -1.13, "band_gap_eV": 1.6, "least_direct_gap_eV": 1.62, "magnetic_order": "ferromagnetic", "net_spin_moment_μB_per_formula_unit": 1.0, "largest_atomic_spin_moment_μB": 0.77}, "measured": ["Measured at an unlisted temperature: a = 5.986 Å, b = 6.141 Å, c = 10.736 Å, α = 77.33°, β = 82.27° and γ = 72.57° (Bacon and Titterton, Zeitschrift für Kristallographie, 1975; COD 9008253). The relaxed volume is 4.4% smaller. In the measured cell, the relaxed fractional coordinates put every atom within 0.12 Å of its measured place."], "notes_on_the_results": {"notes": ["Relaxed CuSO₄·5H₂O: space group P-1, 42 atoms in the primitive cell, 8.34 Å³ per atom, 2.37 g/cm³", "Neighbours: Cu1 and Cu2 have 6 O (4 at 1.91 to 1.97 and 2 at 2.39 to 2.46 Å) [CuO₆ octahedron, uneven bonds, angles 85 to 95°]. H1, H5, H6 and H8 have 1 O at 0.97 to 0.98 Å, and face 1 O at 1.76 to 1.92 Å (O–H···O 149 to 167°). H2, H3, H4, H7, H9 and H10 have 1 O at 0.98 to 0.99 Å, and face 1 O at 1.66 to 1.74 Å (O–H···O 165 to 176°). S has 4 O (3 at 1.48 and 1 at 1.50 Å). O1, O2, O3 and O5 have 2 H at 0.97 to 0.99 Å (108 to 111° apart) and 1 Cu at 1.91 to 1.97 Å. O4 and O6 have 1 S at 1.48 Å and 1 Cu at 2.39 to 2.46 Å (S–O–Cu 129 to 137°). O7 and O9 have 1 S at 1.48 to 1.50 Å. O8 has 2 H at 0.97 and 0.98 Å (106° apart).", "The strongest bonds, judged by their lengths, form chains and separate H₂O groups, and the shortest contact between those is H–O at 1.66 Å. That joins two of one kind of part, and not parts of different kinds. Between atoms other than H it is O–O at 2.64 Å.", "DFT ends in this structure both from the starting structure and from a learned potential's guess.", "Formation energy: −1.130 eV per atom, from fcc Cu (space group Fm-3m), H₂ molecules, orthorhombic S₈ (space group Fddd) and O₂ molecules.", "Magnetism: undecided, since the lowest states are too close to rank with confidence. One has opposed spins and no net moment, and the results here are for another, which is ferromagnetic, with a net moment of 1.00 μB per formula unit (μ₀M = 0.067 T). The moments within atomic spheres, whose radii are about 0.4 of each atom's shortest bond and so grow with it, are Cu1 0.77, Cu2 0.74 μB.", "No state is clearly lower than this one, of those found from 13 collinear starts. On the structure relaxed from parallel spins, rougher runs with fewer k-points give the states these energies in meV per Cu, by the share of pairs that are opposed: none of Cu1–Cu2 at 5.47 Å, all of Cu1–Cu1 at 5.95 Å and all at 6.01 Å, −0.3; half of Cu1–Cu2 at 5.47 Å, all of Cu1–Cu1 at 5.95 Å and all at 6.01 Å, −0.3; none of Cu1–Cu2 at 5.47 Å, none of Cu1–Cu1 at 5.95 Å and all at 6.01 Å, −0.3; all of Cu1–Cu2 at 5.47 Å, all of Cu1–Cu1 at 5.95 Å and all at 6.01 Å, −0.2; parallel, 0. With the full k-points, and relaxed only where that promised a gain, the best other state lies 0.3 meV per Cu lower. That is within these runs' error, and here parallel spins are shown. In the rougher runs, an opposed order at +0.1 meV per Cu has a gap in r²SCAN+D4 that is 0.05 eV wider than parallel spins'. The list leaves out further states, from −0.2 up.", "Band gap (r²SCAN+D4): 1.60 eV, indirect, from the zone-boundary point k = (0, 0.5, 0.5) to the zone-boundary point k = (0.5, 0, 0). Both edges belong to the minority spin. The least direct gap within one spin is 1.62 eV, at the zone-boundary point k = (0, 0.5, 0.5). Here k is in the reciprocal axes of the conventional cell."]}, "run_times": {"this_calculation": ["The learned potential PET-MAD, first guess at the structure, which DFT may not use (42 atoms): 33 s on 4 vCPUs (AMD EPYC).", "r²SCAN+D4 single point, 21 runs: from 4 s (42 atoms, 24 k-points, light settings) to 23 s (84 atoms, 12 k-points, spin-polarised, light settings) on 16 vCPUs, summing to 3.4 min.", "r²SCAN+D4 relaxation, 5 runs (spin-polarised): from 11 s (42 atoms, 18 k-points, 7 steps) to 51 s (84 atoms, 60 k-points, 2 steps) on 16 vCPUs, summing to 2.5 min.", "r²SCAN+D4 single point with band energies, 3 runs (42 atoms, 120 k-points, spin-polarised): from 40 s (bands at 15 k-points) to 70 s (bands at 74 k-points) on 16 vCPUs, summing to 2.6 min.", "Together these used 2.3 vCPU-hours."]}}